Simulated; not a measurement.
{"formula": "SrIn4Sn4", "space_group": "P4_2/nmc", "property": "optical response and colour of a metal", "method": {"name": "r²SCAN", "program": "dft", "known_error": "In our tests on 21 metals, its reflectance near 633 nm missed the measured one by 4 percentage points in the median, but by 19 to 28 in copper, TiN and AuAl₂, and in an earlier test by 38 in VN."}, "notes": ["The spectrum is that of independent particles, without local fields or spin–orbit coupling. The free electrons' damping isn't calculated, but taken as 0.1 eV. The transitions between bands are smeared by 0.1 eV, and their lifetimes, which would smooth peaks and dips, are left out.", "A reflectance is a flat surface's at normal incidence, and the colour is that of its mirror reflection in daylight. They and ε are means over polarisations. The film is free-standing and has that mean ε, and the sunlight is AM1.5G. The sphere is far smaller than the wavelength, and a value for a range is a mean over photon energy.", "The lowest plasmon is taken as the first energy at which ε₁ rises through zero with an ε₂ under 2, or under 5 if that zero is sharp. The strongest peak of energy loss can lie far higher. Over 8 eV ε₁ often grazes zero, so the plasmon can be many eV wide, and another zero could have counted. Its energy hasn't been tested against measurement.", "The remaining notes are on the crystal's structure and ground state.", "r²SCAN puts grey tin, the reference for Sn, about 0.1 eV per atom too far below white tin, the metal (against the real difference in Mehl et al., arXiv:2010.07168). So a metal's formation energy can be about 0.1 eV too high for each Sn atom, as our fit to measured intermetallics also finds, with a wide scatter. That changes its energy above the hull only where elemental Sn is a competing phase."], "values": {"unscreened_plasma_energy_of_free_electrons_eV": 2.47, "least_unscreened_plasma_energy_over_polarisations_eV": 2.13, "polarisation_of_plasmon_and_onset": "along c", "lowest_plasmon_eV": 11.82, "interband_onset_eV": null, "reflectance_percent": {"450 nm": 73, "550 nm": 77, "633 nm": 77, "650 nm": 76}, "permittivity_at_633_nm": {"ε1": -26, "ε2": 35}, "interband_ε2": {"0.5 eV": 85, "0.75 eV": 106, "1 eV": 95, "1.25 eV": 79, "1.5 eV": 64, "2 eV": 33, "3 eV": 12, "5 eV": 2.9}, "plasmonic_quality_−ε1/ε2_at_633_nm": 0.75, "colour_CIELAB": {"L*": 90, "a*": -1, "b*": 2, "C*": 2}, "sunlight_absorbed_by_an_opaque_piece_percent": 25, "daylight_through_a_10_nm_film_percent": 12, "width_of_hyperbolic_range_eV": 0.0, "absorption_of_a_small_sphere_in_water_um2_per_um3": {"400 to 700 nm": 8.5, "700 to 1350 nm": 2.0}, "mean_interband_ε2_from_800_to_2500_nm": 88}, "structure": {"origin_choice": 2, "cell": {"a": 6.772, "c": 11.666}, "sites": [["Sr", "2a", 0.75, 0.25, 0.75], ["In", "8g", 0.25, 0.0402, 0.6947], ["Sn", "8g", 0.25, 0.5222, 0.9624]], "relaxed_in": "r²SCAN", "starting_structure": "a calculated one from the Alexandria database"}, "ground_state": {"method": "r²SCAN", "program": "dft", "energy_above_hull_meV_per_atom": 131, "magnetic_order": "none"}, "notes_on_the_results": {"notes": ["The free electrons' plasma energy is 2.47 eV (2.1 across c and 3.0 along c). The plasmon is given for light polarised along c, where the crystal conducts best. That polarisation's ε₁ first rises through zero at 0.25 eV, but with an ε₂ of 120 that is too damped to count as a plasmon. The lowest zero that is sharp, or has little loss, is the plasmon at 11.82 eV.", "Up to 8 eV, the mean ε₂ of the transitions between bands has a local peak of 106 at 0.8 eV. For light polarised along c, the ε₂ of the transitions between bands is already over 1 at 0.3 eV, the lowest energy that is looked at, so no onset is given. A clear window, in which it stays under 1 just above the plasmon, is looked for only where the plasmon lies under 5 eV.", "At 633 nm, depending on the polarisation, it reflects 77% across c and 75% along c, a contrast of 3 points by the unrounded values.", "The absorption of a small sphere of it in water has no strong, clear peak between 0.5 and 5 eV, but rises to 121 μm² per μm³ by 5 eV. The sphere's plasmon needs ε₁ near −3.5 and a small ε₂.", "From 0.91 eV to 1.33 eV, ε₁ is negative for one polarisation and positive for another. But to count as hyperbolic it has to be larger in size than ε₂ in both, and no such range is 0.05 eV wide. Within that stretch it comes nearest at 1.07 eV, where ε is 18 + 88i across c and −20 + 99i along c."]}, "run_times": {"this_property": ["r²SCAN single point with independent-particle optics (18 atoms, 128 k-points, 274 bands, k·p interpolation between the k-points): 9.3 min on 4 vCPUs (Intel Xeon)."]}}